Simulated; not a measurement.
{"formula": "C10H6Cl4O2P2", "space_group": "P2_1", "property": "orbital make-up of the electronic states", "method": {"name": "r²SCAN+rVV10, with Löwdin's projections of the states", "program": "our DFT code", "known_error": "In our tests on 61 crystals, our DFT code and VASP agreed within 0.05 eV on a centre and 1 point on a share nine times in ten, but another choice of orbitals often changes a share by 10 to 60% of itself, and typically moves a centre by 0.1 eV, or by 0.3 for an early metal's d and 0.7 for a metal's p."}, "notes": ["Our DFT code projects the states on free atoms' orbitals, made orthogonal by Löwdin's method, and our own script averages over energy, so counts and shares are approximate.", "A shell's centre is the mean energy of the middle 80% of its filled states, over all its element's atoms, and its marks are the means around their 10% and 90% points. Its count includes its share of the bonds, so a formally empty shell has one too.", "What a shell has below the lowest energy that is counted, as in the 2s bands of N, O and F, is left out, so its count can be short.", "Energies are from the valence-band top, and states are counted down to −12 eV. A shell may have gaps between its marks, so its centre is a mean and needn't be a level. Weight in a distant band can pull a mark far out, and the centre too.", "The shares of the highest filled and the lowest empty state are means over any states that are degenerate with them. Those within 0.3 eV can differ, since a flatter band nearby can outweigh that state.", "The rest of the states lies in shells that aren't named, such as most elements' outer s, or in no orbital, as between the atoms.", "The remaining notes are on the crystal's structure and ground state.", "In a crystal of molecules, the gap in r²SCAN+rVV10 was typically 35 to 45% narrower than by G₀W₀ in our tests."], "structure": {"cell": {"a": 8.186, "b": 10.523, "c": 8.583, "beta": 117.07}, "sites": [["C", "2a", 0.0309, 0, 0.4867], ["C", "2a", 0.0595, 0.9866, 0.6596], ["C", "2a", 0.1164, 0.0947, 0.4382], ["C", "2a", 0.16, 0.0775, 0.7793], ["C", "2a", 0.2456, 0.1778, 0.567], ["C", "2a", 0.2509, 0.1749, 0.7363], ["C", "2a", 0.348, 0.2686, 0.8624], ["C", "2a", 0.3707, 0.2634, 0.5473], ["C", "2a", 0.4457, 0.361, 0.8289], ["C", "2a", 0.4633, 0.3538, 0.6745], ["H", "2a", -0.0077, 0.9112, 0.6949], ["H", "2a", 0.0678, 0.4383, 0.6132], ["H", "2a", 0.1712, 0.0779, 0.9101], ["H", "2a", 0.3437, 0.2638, 0.9867], ["H", "2a", 0.4427, 0.9189, 0.3411], ["H", "2a", 0.519, 0.434, 0.924], ["P", "2a", 0.0146, 0.1304, 0.2092], ["P", "2a", 0.4648, 0.2386, 0.3974], ["O", "2a", 0.0737, 0.2467, 0.1551], ["O", "2a", 0.4063, 0.1287, 0.2795], ["Cl", "2a", 0.0183, 0.9681, 0.0862], ["Cl", "2a", 0.2577, 0.6443, 0.86], ["Cl", "2a", 0.2611, 0.7253, 0.4404], ["Cl", "2a", 0.4514, 0.4088, 0.281]], "relaxed_in": "r²SCAN+rVV10", "starting_structure": "a measured one from the Crystallography Open Database"}, "values": {"filled_shells": {"C 2p": {"electrons_per_atom": 2.9, "centre_eV": -4.58, "lower_mark_eV": -9.5, "upper_mark_eV": -0.9}, "H 1s": {"electrons_per_atom": 0.7, "centre_eV": -5.54, "lower_mark_eV": -9.6, "upper_mark_eV": -2.9}, "P 3p": {"electrons_per_atom": 1.6, "centre_eV": -5.72, "lower_mark_eV": -8.6, "upper_mark_eV": -3.6}, "O 2p": {"electrons_per_atom": 4.9, "centre_eV": -2.86, "lower_mark_eV": -5.5, "upper_mark_eV": -1.2}, "Cl 3p": {"electrons_per_atom": 5.2, "centre_eV": -3.09, "lower_mark_eV": -6.3, "upper_mark_eV": -1.7}}, "shares_within_0.3_eV_of_the_valence_band_top_percent": {"C 2p": 87, "Cl 3p": 9, "O 2p": 2, "P 3p": 1, "the rest": 1}, "shares_within_0.3_eV_of_the_conduction_band_bottom_percent": {"C 2p": 85, "P 3p": 5, "Cl 3p": 3, "O 2p": 2, "the rest": 5}, "shares_of_the_highest_filled_state_percent": {"C 2p": 86, "Cl 3p": 10, "O 2p": 1, "P 3p": 1, "the rest": 1}, "shares_of_the_lowest_empty_state_percent": {"C 2p": 84, "P 3p": 5, "Cl 3p": 4, "O 2p": 1, "the rest": 6}}, "ground_state": {"method": "r²SCAN+rVV10", "program": "our DFT code", "energy_above_hull_meV_per_atom": 146, "magnetic_order": "none"}, "notes_on_the_results": {"notes": ["The remaining notes are on the crystal's structure and ground state.", "Its volume ends 5% smaller than in the measured structure from which it began. The calculation leaves out thermal and zero-point expansion."]}, "run_times": {"this_property": ["Our DFT code, r²SCAN+rVV10 single point with density of states (48 atoms, 48 k-points, 384-point k-mesh for the density of states): 3.1 min on 16 vCPUs (AMD EPYC)."]}}